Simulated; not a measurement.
{"formula": "BiScO4", "space_group": "Cmmm", "property": "point defect", "of": {"defect": "Sc on Bi's site"}, "method": {"name": "DD-RSH-CAM supercell at one k-point, with the atoms held where r²SCAN left them after a search in PBEsol, and corrected for its size", "program": "VASP 6.6.1, with our DFT code for the band gap and the permittivities, and pydefect 0.10.1 for the correction", "known_error": "This sort of defect wasn't checked systematically, but donors' levels deeper than 0.1 eV were 0.4 eV from measured ones on average, and anion vacancies' 0.2 eV."}, "notes": ["Charges from +2 to −2 were calculated, in a supercell of 72 atoms whose images lie 9.7 Å apart. There, at one mean-value k-point, away from Γ, VASP relaxed 16 defect structures with PBEsol, and then, with r²SCAN, the best at each charge that the defect held. A relaxation stops, often at its first step in the second functional, once it is predicted to gain under 4 meV more in the first or 8 meV in the second, and that gain is counted. One that runs out of steps may have up to 50 meV left. The size correction (after Kumagai and Oba) uses a static permittivity of 16.5 to 17.6 by axis.", "Where Sc has a partly filled d or f shell, its levels are less sure, since its structures and spins come from semilocal functionals, and a hybrid too can misplace such a shell.", "Each charge's spin was chosen at a k-point that splits degenerate levels, and in PBEsol unless another came close there, so a higher one may be the true one. Only the nearest neighbours are listed, so longer bonds may be left out.", "In our tests on nine oxides of Zn, Cd or main-group metals, DD-RSH-CAM's gap was always wider than the measured one, by 0.7 eV on average. So this gap may be too wide, and levels may lie nearer one edge or both than is given."], "caution": "Some of these results are doubtful; see the notes after them.", "values": {"host_band_gap_eV": 2.66, "stable_charges": null, "transition_levels": [{"charges": "+2/-1", "above_valence_band_eV": null, "below_conduction_band_eV": null}, {"charges": "-1/-2", "above_valence_band_eV": 2.24, "below_conduction_band_eV": 0.42}]}, "structure": {"cell": {"a": 6.735, "b": 6.992, "c": 3.282}, "sites": [["Bi", "2a", 0, 0, 0], ["Sc", "2c", 0.5, 0, 0.5], ["O", "4g", 0.3059, 0, 0], ["O", "4j", 0, 0.1952, 0.5]], "relaxed_in": "r²SCAN", "starting_structure": "a calculated one from the Alexandria database"}, "ground_state": {"method": "r²SCAN", "program": "our DFT code", "energy_above_hull_meV_per_atom": 22, "magnetic_order": "none"}, "notes_on_the_results": {"notes": ["VASP then ran DD-RSH-CAM on six of the defect's structures and on the perfect cell, with the atoms held. Those are the states that were stable in r²SCAN or might become so, with any other spin that lay lowest in PBEsol but that neither of the two could hold, and the hybrid hasn't tested any other charge. The valence-band top is the perfect cell's highest level, moved by r²SCAN's step from its k-point to the true top, and the gap of 2.7 eV is DD-RSH-CAM's by our DFT code. These values leave out spin–orbit coupling, which widens the ground state's gap by 0.04 eV. DD-RSH-CAM's share of exact exchange falls from 100% at short range to 18% at long range, which is the inverse of the crystal's electronic permittivity, and is half way between at 0.3 Å.", "The study in r²SCAN has these doubts. The closed shell at a charge of 0 came out unstable beside a stable open one, from whose structure it wasn't started. So a lower form or spin of it may have been missed, and its energy and levels aren't settled. That charge may be the lowest in mid-gap, so the energy there isn't settled. The hybrid ran only on its structures, so a level beside a charge of 0 isn't settled here either.", "As the Fermi level rises through the gap, the defect's charge seems to go from +2 to −1, then −2. (+2/−1) isn't settled, and came out 1.00 eV above the valence-band top and 1.66 eV below the conduction-band bottom. It takes more than one electron at once (negative U), and there the charge +1 lies 0.03 eV higher and 0 lies 0.15 eV higher. (−1/−2) lies 2.24 eV above the valence-band top and 0.42 eV below the conduction-band bottom.", "Counting from the valence-band top, the study from r²SCAN's energies, in HSE06's gap of 1.7 eV, has (+2/−1) at 0.22 eV; (−1/−2) at 1.12 eV. That puts (+2/−1) 1.52 eV and (−1/−2) 0.63 eV below HSE06's conduction-band bottom. Not all of that study's levels are settled.", "At a charge of −2, it has 6 O at 2.08 to 2.16 Å, where Bi had 6 O at 2.06 to 2.13 Å. At a charge of −1, with one unpaired electron and 81% of the atoms' spin on one O, it has 6 O at 2.01 to 2.16 Å, where Bi had 6 O at 2.06 to 2.13 Å. At a charge of +2, with two unpaired electrons and 76% of the atoms' spin on three O, it has 5 O at 1.93 to 2.13 Å, where Bi had 6 O at 2.06 to 2.13 Å (of which 1 O is now 2.76 Å away), and two O have formed a bond of 1.37 Å.", "At a charge of +1, DD-RSH-CAM leaves a force of 4.9 eV/Å, net of any in the perfect cell, on an atom of a localised state that misses being stable by 0.03 eV, so that state might gain up to some tenths of an eV by relaxing.", "The remaining notes are on the crystal's structure and ground state.", "At its size, the gap in r²SCAN is typically 20 to 40% too narrow, by our tests, and can be under half the real one."]}, "run_times": {"this_property": ["Our DFT code, r²SCAN DFPT permittivity and Born charges with their ground state (6 atoms, 512 k-points, further k-points of its own for the field's response): 32 s on 16 vCPUs (AMD EPYC).", "Our DFT code, RPA@r²SCAN dielectric matrix at one q-point with its ground state (6 atoms, 8 k-points, 694 empty bands, 150 eV screening cutoff): 9 s on 4 vCPUs (AMD EPYC).", "Our DFT code, DD-RSH-CAM single point (6 atoms, 216 k-points): 24 s on 16 vCPUs (AMD EPYC).", "Our DFT code, DD-RSH-CAM's screened stand-in single point with band energies (6 atoms, 216 k-points, bands at 1 k-point): 29 s on 16 vCPUs (AMD EPYC).", "Our DFT code, r²SCAN single point (6 atoms, 128 k-points): 5 s on 4 vCPUs (AMD EPYC).", "Our DFT code, HSE06 single point with band energies (6 atoms, 216 k-points, bands at 1 k-point): 31 s on 16 vCPUs (AMD EPYC).", "Our DFT code, r²SCAN single point with band energies (6 atoms, 216 k-points, bands at 4 k-points): 6 s on 4 vCPUs (AMD EPYC).", "Our DFT code, r²SCAN DFPT Γ-point phonons, permittivity and Born charges with their ground state (6 atoms, 512 k-points, further k-points of its own for the field's response): 42 s on 16 vCPUs (AMD EPYC).", "pydefect, finite-size charge corrections, 27 runs: 2 to 6 s each on 4 vCPUs (AMD EPYC), summing to 66 s.", "Its runs, timed or not, include those on the perfect crystal, and the semilocal search for the defect's structures."]}}